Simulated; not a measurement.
{"formula": "MgBeGeO4", "space_group": "I-4", "property": "electric field gradients and quadrupole couplings", "method": {"name": "r²SCAN", "program": "dft", "known_error": "In our tests on 74 crystals, 83 quadrupole couplings of various elements lay typically 10% from the measured ones, and within 25% four times in five, though small ones can be far off."}, "notes": ["The gradients are for atoms at rest. Vzz is the tensor's principal value of largest size. A coupling is the size of eQVzz/h, for the isotope's tabulated quadrupole moment Q (Stone, IAEA, INDC(NDS)-0833, 2021).", "The remaining notes are on the crystal's structure and ground state.", "The gap in r²SCAN is typically 20 to 30% too narrow, by our tests."], "values": {"sites": {"Mg": {"Vzz_1e21_V_per_m2": 2.39, "asymmetry": 0.0, "Vzz_axis": "along c", "isotope": "25Mg", "quadrupole_coupling_size_MHz": 11.5, "highest_NQR_line_MHz": 3.45}, "Be": {"Vzz_1e21_V_per_m2": -0.025, "asymmetry": 0.0, "isotope": "9Be", "quadrupole_coupling_size_MHz": 0.032, "highest_NQR_line_MHz": 0.016}, "Ge": {"Vzz_1e21_V_per_m2": 4.67, "asymmetry": 0.0, "isotope": "73Ge", "quadrupole_coupling_size_MHz": 22.1, "highest_NQR_line_MHz": 3.69}, "O": {"Vzz_1e21_V_per_m2": 9.07, "asymmetry": 0.48, "isotope": "17O", "quadrupole_coupling_size_MHz": 5.61, "highest_NQR_line_MHz": 1.62}}}, "structure": {"cell": {"a": 4.567, "c": 7.291}, "sites": [["Mg", "2a", 0, 0, 0], ["Be", "2c", 0, 0.5, 0.25], ["Ge", "2b", 0, 0, 0.5], ["O", "8g", 0.1854, 0.2708, 0.3738]], "relaxed_in": "r²SCAN", "starting_structure": "a calculated one from the Alexandria database"}, "ground_state": {"method": "r²SCAN", "program": "dft", "energy_above_hull_meV_per_atom": 58, "magnetic_order": "none"}, "run_times": {"this_property": ["r²SCAN single point with electric field gradients (7 atoms, 8×8×8 k-mesh): 17 s on 4 vCPUs (Intel Xeon)."]}}